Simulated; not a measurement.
{"formula": "Ce2Th3O9", "space_group": "I-4m2", "property": "magnetic ordering temperature, exchange couplings and magnons", "method": {"name": "r²SCAN+U (U = 1 eV on Ce) fit to collinear orders' energies, with a classical Monte Carlo", "program": "The DFT code and UppASD 6.0.2", "known_error": "Our tests had too few crystals with such spins to give its error."}, "notes": ["These values belong to the calculated collinear order, which may well not be the real one, and another order would have others.", "The couplings are from the energies of collinear orders, with the relaxed crystal held. 12 runs were made, in cells of up to 28 atoms. The k-meshes have 48 to 81 points.", "The Curie–Weiss temperature is much rougher than an ordering temperature, and can have the wrong sign where couplings compete.", "With the same couplings, quantum spins S would have mean-field and Curie–Weiss temperatures (S + 1)/S times as large as these classical ones.", "With a U the couplings and magnons may still be too strong. Classical spins order too low, which can hide that in the temperature.", "The remaining notes are on the crystal's structure and ground state.", "In our tests on UO₂, CeO₂ and CeF₃, the gap in r²SCAN+U was about 1 to 3 eV too narrow (against the measured gaps in Chen and Kaltsoyannis, J. Phys. Chem. C 126, 11426, 2022; Lukens et al., Chemical Science, 2023; and Itoh et al., Journal of Luminescence, 2009).", "r²SCAN+U can choose the wrong magnetic order, or give one to a crystal that really has none."], "caution": "Some of these results are doubtful; see the notes after them.", "structure": {"cell": {"a": 3.965, "c": 28.11}, "sites": [["Ce", "4e", 0, 0, 0.1951], ["Th", "2a", 0, 0, 0], ["Th", "4e", 0, 0, 0.4002], ["O", "2c", 0, 0.5, 0.25], ["O", "4f", 0, 0.5, 0.0469], ["O", "4f", 0, 0.5, 0.1449], ["O", "4f", 0, 0.5, 0.5529], ["O", "4f", 0, 0.5, 0.6548]], "relaxed_in": "r²SCAN+U (U = 1 eV on Ce)", "starting_structure": "a calculated one from the Alexandria database"}, "values": {"curie_temperature_K": null}, "ground_state": {"method": "r²SCAN+U", "program": "dft", "energy_above_hull_meV_per_atom": 45, "magnetic_order": "ferromagnetic", "kind_of_order_is_decided_in_this_method": false}, "notes_on_the_results": {"notes": ["The fit is too poor for any of the figures below to be given as a value. Such a misfit comes from couplings of more than two spins, from orbitals that are filled differently in different orders, or from longer couplings than could be fitted.", "They are fitted to E = −Σ J e·e over pairs of unit vectors, so a positive J favours parallel spins. There are 5 couplings, out to 11.0 Å, which take in those of longer bonds. Of the couplings, 3 are too small to tell from none, and taken as none. The fit has no separate term for 3 bonds within that reach, the shortest at 6.99 Å, so their couplings are either missing or taken in by others. The model lacks a coupling between spins two steps apart along a row of neighbours, at 7.9 Å, which no order in a merely doubled cell can show. The fit misses the energies by 0.43 meV per spin, where those energies span 3.5 meV per spin. The spins are Ce 1.0 μB, by the orders' net moments. Spin–orbit coupling is left out, and the functional describes the f moments of Ce badly, so what follows may be far from the truth.", "The chief couplings in meV, each with the first atom's number of such neighbours: Ce–Ce +1.06 (2 at 3.96 Å), +0.29 (4 at 4.17 Å).", "All of one atom's couplings add up to: Ce +3.30 meV.", "In the model this order is stable against every small turn, so no spiral, canting or other order lies lower.", "In a classical Monte Carlo (UppASD) it orders at 6.6 K, against 13 K in mean field. In one direction its order has next to no stiffness, since its layers or chains are hardly coupled or since couplings cancel, and a lone layer or chain of such spins never quite orders. So the Monte Carlo's figure is only an estimate: the temperature at which the order spreads across the finite sample that was simulated, or across one of its layers. Whether and where the real crystal orders would depend on its anisotropy and on quantum fluctuations, which are left out. The Curie–Weiss temperature is +13 K for these classical spins.", "Magnons, by UppASD's linear spin-wave theory without anisotropy: their band is 11 meV wide, and some spins twist almost freely, at least in one direction, so no stiffness is given for the long waves.", "The remaining notes are on the crystal's structure and ground state.", "The magnetic order is undecided, since the lowest states are too close to rank with confidence."]}, "run_times": {"this_property": ["r²SCAN+U single point, 2 runs (14 atoms, 81 k-points, spin-polarised): 3.8 to 5.7 min each on 4 vCPUs (Intel Xeon).", "r²SCAN+U single point, 10 runs (28 atoms, spin-polarised): from 83 s to 6.2 min (both of those: 48 k-points) on 16 vCPUs, summing to 38 min.", "UppASD, classical Heisenberg Monte Carlo temperature scan with the model's ground state and spin waves (2 spins and 6 couplings per cell, supercells of some thousands of spins): 28 s on 16 vCPUs (AMD EPYC).", "Together these used 11 vCPU-hours."]}}